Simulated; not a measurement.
{"formula": "CuCrO2", "space_group": "R-3m", "property": "the electronic and static permittivities, Born charges and optical vibrations at Γ", "method": {"name": "the dielectric response, starting from the crystal as relaxed in r²SCAN", "program": "our DFT code", "run_in": "PBEsol+U", "as_run": ["Perturbation theory here doesn't take r²SCAN with spin, so the crystal was relaxed again in PBEsol+U, with a U of 2.8 eV on Cr. Its cell is then 0.1% smaller, and its gap on the k-mesh is 1.75 eV."], "in_general": "Perturbation theory gives the electronic permittivity and Born charges, without dispersion corrections. Where it can't take the ground state's functional, the crystal is relaxed in another. Harmonic vibrations give the ions' part. Against measurements, r²SCAN's electronic permittivity was typically 5% off (HSE06's 2%), at worst 31% high or 66% low, and the top frequency 3%. Across 120 crystals, r²SCAN's static permittivity was typically 4% off below 20, and 21% above. Our DFT code gives the electrons' response and force constants. A repeat uses VASP. Our own scripts take slopes where VASP gives only forces or Berry phases, impose symmetry and sum rules, find the modes, and apply Gonze and Lee's formulas.", "caveats": ["In our tests on other crystals, without a U, PBEsol's electronic permittivity was typically 10% above measurement, and more at narrow gaps."]}, "notes": ["Our DFT code calculated the response to a field and the vibrations at Γ by perturbation theory in PBEsol+U, for the relaxed crystal, in its magnetic order and averaged over that order's domains."], "values": {"electronic_permittivity": 7.63, "static_permittivity": 10.3, "refractive_index": 2.762, "birefringence": 0.266, "lowest_optical_vibration_at_Γ_in_cm⁻¹": 144, "highest_vibration_at_Γ_without_the_longitudinal_shift_in_cm⁻¹": 690, "highest_vibration_at_Γ_with_the_longitudinal_shift_in_cm⁻¹": 743}, "structure": {"cell": {"a": 2.959, "c": 17.124}, "sites": [["Cu", "3a", 0, 0, 0], ["Cr", "3b", 0, 0, 0.5], ["O", "6c", 0, 0, 0.1073]], "relaxed_in": "r²SCAN", "starting_structure": "a measured one from the Crystallography Open Database"}, "notes_on_the_results": {"notes": ["Perturbation theory here doesn't take r²SCAN with spin, so the crystal was relaxed again in PBEsol+U, with a U of 2.8 eV on Cr. Its cell is then 0.1% smaller, and its gap on the k-mesh is 1.75 eV. In our tests on other crystals, without a U, PBEsol's electronic permittivity was typically 10% above measurement, and more at narrow gaps.", "Electronic permittivity ε∞, with the ions held: 8.11 in the plane of a and b and 6.67 along c, with a mean of 7.63. Well below the gap and above the vibrations, the mean gives a refractive index of 2.762, and the birefringence is 0.266, with the lower index for a field along c.", "Born charges in e, as means over directions: Cu +0.84 (principal values +0.56, +0.56 and +1.39), Cr +3.05 (principal values +1.96, +3.59 and +3.59), O −1.94 (principal values −2.08, −2.08 and −1.67).", "Static permittivity, with the ions free and the cell held: 11.5 in the plane of a and b and 7.78 along c, with a mean of 10.3. Of the 2.65 that the ions add to the mean, 2.27 comes from the vibration at 514 cm⁻¹ (kinetic energy 67% O and 32% Cr) and 0.36 from that at 690 cm⁻¹ (78% O, 11% Cr and 11% Cu). The polar vibrations' mean frequency, weighted by what each adds and taken over inverse squares, is 530 cm⁻¹.", "Optical vibrations at Γ, without the longitudinal shift, in cm⁻¹: 144* (×2), 377*, 453 (×2), 514* (×2), 686, 690*. Those marked * are infrared-active. The lowest one's kinetic energy is 56% Cu, 33% Cr and 11% O, and the highest one's 78% O, 11% Cr and 11% Cu. With the field that a long polar wave brings, the highest frequency in any direction is 743 cm⁻¹."]}, "run_times": {"this_calculation": ["Our DFT code, PBEsol+U single point (16 atoms, 60 k-points, spin-polarised): 43 s on 4 vCPUs (Intel Xeon).", "Our DFT code, PBEsol+U single point (16 atoms, 240 k-points, spin-polarised): 16 s on 16 vCPUs (AMD EPYC).", "Our DFT code, PBEsol+U relaxation (16 atoms, 60 k-points, spin-polarised, 5 steps): 24 s on 16 vCPUs (AMD EPYC).", "Our DFT code, PBEsol+U single point with band energies, 3 runs (16 atoms, 240 k-points, spin-polarised): from 20 s (bands at 78 k-points) to 22 s (bands at 27 k-points) on 16 vCPUs (AMD EPYC), summing to 64 s.", "Our DFT code, PBEsol+U DFPT Γ-point phonons, permittivity and Born charges with their ground state (16 atoms, 90 k-points, 384-point k-mesh for the field's response in a reduced basis, spin-polarised): 5.3 min on 32 vCPUs (AMD EPYC).", "Together these used 3.4 vCPU-hours."]}}